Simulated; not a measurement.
{"formula": "Ca4Pt2AgAu", "space_group": "R-3m", "property": "electric field gradients and quadrupole couplings", "method": {"name": "r²SCAN", "program": "dft", "known_error": "In our tests on 74 crystals, 83 quadrupole couplings of various elements lay typically 10% from the measured ones, and within 25% four times in five, though small ones can be far off."}, "notes": ["Spin–orbit coupling is left out, which can move the gradients at and beside Pt and Au. In our tests it moved some heavy elements' by next to nothing, and Bi's in Bi₂Se₃ by over half."], "caution": "Some of these results are doubtful; see the notes after them.", "values": {"sites": null}, "structure": {"cell": {"a": 5.01, "c": 24.593}, "sites": [["Ca", "6c", 0, 0, 0.1264], ["Ca", "6c", 0, 0, 0.3764], ["Pt", "6c", 0, 0, 0.2527], ["Ag", "3a", 0, 0, 0], ["Au", "3b", 0, 0, 0.5]], "relaxed_in": "r²SCAN", "starting_structure": "a calculated one from the Alexandria database"}, "ground_state": {"method": "r²SCAN", "program": "dft", "energy_above_hull_meV_per_atom": 37, "magnetic_order": "none"}, "notes_on_the_results": {"notes": ["The gradients are for atoms at rest. Vzz is the tensor's principal value of largest size, in 10²¹ V/m², and η its asymmetry. C_Q is the size of eQVzz/h, for ¹⁹⁷Au, which has spin 3/2 and Q = +547 mb (Stone, IAEA, INDC(NDS)-0833, 2021). A site's number counts its element's sites in the structure's order. None is given as a value, since a gradient at Au didn't settle.", "The gradient at Au didn't settle, since its Vzz of about +0.22 changes by 0.52 on a coarser mesh of k-points.", "Vzz at other sites: Ca1 +0.16, Ca2 −0.14, Pt −0.35, Ag −0.06. Vzz at Ag is unsure, since it changes much with the k-points.", "At another element's site that isn't called unsure, a coarser mesh of k-points may change the gradient by up to a quarter, or by 0.04 × 10²¹ V/m² where it is small."]}, "run_times": {"this_property": ["r²SCAN single point with electric field gradients, 2 runs (8 atoms, 800 eV cutoff): 20 s (2,048 k-points) and 36 s (1,323 k-points) on 16 vCPUs."]}}